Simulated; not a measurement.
{"step": "Ta((CH3)3CN)(NH3)* → Ta((CH3)3CNH)(NH2)*", "face": "ε-TaN(10-11)", "about": "Part of a network of reactions for the thermal atomic layer deposition of TaN on itself. The slab was cut from the crystal at rev-vdW-DF2's lattice (a = 5.210, c = 2.913 Å), and is 9.2 Å thick, with its lowest 58% of atoms held and N outermost. In rev-vdW-DF2 it had the lowest surface energy of 12 endings with the film's own formula, of 4 low-index faces that aren't polar, each in its smallest cell. In rev-vdW-DF2's tests of this slab with Cl, CO and an adatom, a finer k-mesh than the energies' moved an energy of adsorption by up to 0.02 eV (0.7%), a wider cell (where the site was the same) by 0.006 eV (0.3%), and more held layers by 0.03 eV (1.1%), where the percentages are of those energies' mean size. Vibrations are taken on a rigid slab, so by the reduced mass the stretch of a bond to one of its N, other than H's, can be a quarter or more too low. The film is taken to be this form of the crystal, though it may grow in another, or be amorphous.", "method": "Plane-wave PAW DFT in our DFT code. rev-vdW-DF2 made the structures and vibrations, from starts that learned potentials proposed, and r²SCAN+rVV10, optB88-vdW and RPBE are single points on those structures. optB88-vdW is close kin to rev-vdW-DF2, so their agreement shows little, and RPBE has no dispersion, so it binds large fragments too weakly. A star marks what is adsorbed. Each fragment is alone in its cell on a clean face, where a film that grows is crowded and rough. Energies are electronic, with no zero-point energy unless they say so. The slab is Ta48N48, with its lowest 56 atoms held, in a cell of 1.12 nm² by 27.5 Å, with a dipole correction. Its k-mesh is 2×2 shifted for structures and 3×3 shifted for energies, which are extrapolated from a Gaussian smearing of 0.2 eV. Each energy had a search for lower electronic states. rev-vdW-DF2's also tested for a magnet, and the other methods have spin only where it found one. Wavenumbers are with the slab held still, so by the reduced mass the stretch of a bond to one of its atoms is too low, by up to about half where that atom is much the lighter. Reactants and products are each at their lowest found, and apart, from runs that aren't among those timed here. Atoms count as bonded within 1.22 times the sum of their covalent radii plus 0.1 Å, and hollows of different stacking aren't told apart.", "search": "The learned potential PET-MAD began 18 scans and 40 guesses with the bonds half made, and refined the lowest, which it also tried at 24 other places. Another learned potential climbed from 32 copies of the lowest tops. DFT tried 4 of the lowest paths, and a lower one may exist. Moves between sites and conformers are taken to be faster than the step. One calculator jumped between all these structures, which is the likely cause of any warning on its trajectory's energy.", "known_errors": ["Against 15 barriers of small molecules on Ru, Rh, Ir and NiAl, derived from measurements (three are those of functionals that match molecular beams, one of them RPBE), the mean absolute error was 0.41 eV (46% of the mean size) in rev-vdW-DF2, 0.50 (55%) in r²SCAN+rVV10, 0.35 (39%) in optB88-vdW and 0.16 (18%) in RPBE. On average rev-vdW-DF2 put the 7 from the gas 0.56 eV (77%) too low, the 5 splittings on the surface 0.29 eV (31%) too low and the 3 recombinations 0.28 eV (22%) too high. In rev-vdW-DF2, 29 differences between them of over 0.2 eV (0.87 on average) were 58% off, and 86% had the right sign. So rev-vdW-DF2 missed our pass mark (0.2 eV and 25%, with differences under 50% off and 85% right in sign). RPBE met it. Trends between faces are barely tested. No measured case had a halogen, a precursor or a large ligand, or was on Mo or a silicide.", "In all 26 whole reactions that were checked against tabulated enthalpies (of metal halides, carbonyls and RuO₄), all four methods put the way from the gaseous precursor to the film too far uphill, by a mean 1.6 to 1.9 eV a molecule (47% to 57% of the mean size). Their spread doesn't show this error, and how it's shared among the steps is unknown.", "A random 162 steps were searched again on PET-MAD alone, about three times as hard and from another seed. In rev-vdW-DF2 its top was over 0.1 eV lower (about 14% of a typical barrier) in 24, and that much higher in 11. Only 10 of the lower ones were converged saddles that lead to the products, and those were at most 0.5 eV lower.", "As a test of the program alone, VASP made r²SCAN+rVV10 single points on the same structures for 1099 steps of smaller fragments without spin. Its barriers differed from our DFT code's by a mean 0.004 eV (0.6% of their mean size), and by at most 0.03."], "outcome": "The top is a saddle that was converged on DFT's forces, with a negative curvature along its mode. DFT relaxations from its two sides gave the structures before and after it. Those could stop at 0.05 eV/Å, so either may be a shelf and no true minimum.", "top_above_the_reactants_eV": {"rev-vdW-DF2": 1.25, "r²SCAN+rVV10": 1.31, "optB88-vdW": 1.31, "RPBE": 0.67, "range": "0.64 eV, 56% of their mean size (0.06 eV without RPBE)"}, "reaction_energy_eV": {"rev-vdW-DF2": -0.58, "r²SCAN+rVV10": -0.57, "optB88-vdW": -0.63, "RPBE": -0.65, "range": "0.08 eV, 13% of their mean size (0.06 eV without RPBE)", "signs": "agree"}, "rates": {"about": "By transition-state theory, at kT/h over the highest in free energy of the top and the two sides, with no tunnelling, diffusion or count of equivalent paths. Where two fragments meet, a constant is per site, and is to be multiplied by both coverages. The adsorbate's atoms vibrate harmonically on a rigid slab, with imaginary modes and those under 50 cm⁻¹ raised to that, which understates the entropy of what is loosely bound.", "°C": [200, 300, 400], "forward": {"rev-vdW-DF2_zero_point_change_to_the_top_eV": -0.08, "rev-vdW-DF2_prefactor_over_the_top_at_300_°C_per_s": "3.8e+12", "log10_rate_constant_per_s": {"rev-vdW-DF2": [0.1, 2.3, 3.8], "r²SCAN+rVV10": [-0.5, 1.7, 3.4], "optB88-vdW": [-0.5, 1.8, 3.4], "RPBE": [6.3, 7.4, 8.2], "range": [6.8, 5.7, 4.8], "range_without_RPBE": [0.6, 0.6, 0.4]}}, "backward": {"rev-vdW-DF2_zero_point_change_to_the_top_eV": -0.11, "rev-vdW-DF2_prefactor_over_the_top_at_300_°C_per_s": "6.6e+13", "log10_rate_constant_per_s": {"rev-vdW-DF2": [-4.6, -1.3, 1.0], "r²SCAN+rVV10": [-5.1, -1.7, 0.6], "optB88-vdW": [-5.8, -2.3, 0.2], "RPBE": [0.8, 3.2, 4.8], "range": [6.6, 5.5, 4.6], "range_without_RPBE": [1.2, 1.0, 0.8]}}}, "in_rev-vdW-DF2": {"apart": {"Ta((CH3)3CN)(NH3)*": "Ta to 2 N and 4 Ta; H to 1 Ta; N to 1 Ta", "Ta((CH3)3CNH)(NH2)*": "Ta to 1 N and 4 Ta; N to 1 Ta (×2)"}, "along_the_path": {"before": {"eV_against_the_top_on_the_structures_mesh": -0.18, "parting_N16–H17_Å": 1.05, "forming_N15–H17_Å": 2.09, "bonded": "Ta to 2 N and 4 Ta; N to 1 Ta"}, "top": {"eV_against_the_top_on_the_structures_mesh": 0.0, "parting_N16–H17_Å": 1.26, "forming_N15–H17_Å": 1.48, "bonded": "Ta to 2 N and 4 Ta; N to 1 Ta"}, "after": {"eV_against_the_top_on_the_structures_mesh": -1.74, "parting_N16–H17_Å": 3.09, "forming_N15–H17_Å": 1.03, "bonded": "Ta to 2 N and 4 Ta; N to 1 Ta"}}, "at_the_top": {"bonds_to_the_slab_Å": {"Ta1–N(s)": [1.97, 2.16], "Ta1–Ta(s)": [2.84, 3.07, 3.1, 3.49], "N16–Ta(s)": [2.31]}, "own_bonds_Å": {"C2–C6": 1.54, "C6–C7": 1.54, "C6–C11": 1.54, "Ta1–N15": 1.87, "C6–N15": 1.44, "Ta1–N16": 2.39, "Ta1–H17": 2.01, "N16–H17": 1.26}, "bader_charge_e": 0.7, "bader_charges_e": {"Ta1": 1.64, "C2": 0.03, "C6": 0.41, "C7": 0.02, "C11": 0.03, "N15": -1.27, "N16": -1.24}, "work_function_eV": {"clean": 4.28, "with_it": 3.79}, "d_band_centre_of_the_bonded_atoms_when_clean_eV": 0.95, "largest_move_of_a_slab_atom_Å": 0.15, "wavenumbers_cm-1": "1173i 10 34 43 77 116 127 150 161 185 232 265 280 288 337 346 376 438 489 523 538 583 677 787 854 892 893 929 1013 1013 1110 1195 1197 1225 1329 1337 1339 1369 1421 1430 1432 1444 1447 1461 1470 1740 2928 2930 2937 2995 3002 3006 3010 3014 3016 3304 3390", "structure_Å": "Ta1 0.00 0.00 1.08; C2 -0.49 1.02 5.00; H3 -0.66 0.93 6.09; H4 -1.36 1.52 4.55; H5 0.39 1.67 4.85; C6 -0.27 -0.36 4.36; C7 0.96 -1.03 4.99; H8 1.15 -2.00 4.50; H9 0.81 -1.20 6.06; H10 1.86 -0.40 4.87; C11 -1.51 -1.24 4.57; H12 -2.39 -0.77 4.11; H13 -1.71 -1.39 5.65; H14 -1.35 -2.23 4.11; N15 -0.07 -0.20 2.94; N16 2.23 0.49 1.77; H17 1.30 0.28 2.59; H18 2.92 -0.20 2.10; H19 2.61 1.43 1.95; Ta(s) -1.55 0.26 -1.29; Ta(s) 0.42 2.86 -0.88; Ta(s) 0.46 -2.39 -0.85; N(s) 0.52 0.82 -0.85; Ta(s) 2.64 0.17 -0.48; N(s) -1.10 -1.34 0.14"}}, "run_times": ["a search for a fragment's poses with the learned potential PET-MAD (115 atoms): 882 s on 16 vCPUs (AMD EPYC).", "a search for a step's saddles with the learned potential PET-MAD (115 atoms): 2,450 s on 16 vCPUs (AMD EPYC).", "rev-vdW-DF2 search for a saddle and its ends in our DFT code, with the learned potential PET-MAD choosing the steps, 2 runs (115 atoms): 988 to 2,311 s each on 16 vCPUs (AMD EPYC, Intel Xeon).", "rev-vdW-DF2 relaxation of a slab in our DFT code (96 atoms): 72 s on 16 vCPUs (AMD EPYC).", "rev-vdW-DF2 single point on a slab in our DFT code, with a search for lower electronic states, 2 runs (96 atoms): 88 to 674 s each on 16 vCPUs (AMD EPYC, Intel Xeon).", "r²SCAN+rVV10 single point on a slab in our DFT code, with a search for lower electronic states, 2 runs (96 to 115 atoms): 280 to 317 s each on 16 vCPUs (AMD EPYC).", "optB88-vdW single point on a slab in our DFT code, with a search for lower electronic states, 2 runs (96 to 115 atoms): 127 to 174 s each on 16 vCPUs (AMD EPYC, Intel Xeon).", "RPBE single point on a slab in our DFT code, with a search for lower electronic states, 2 runs (96 to 115 atoms): 103 to 167 s each on 16 vCPUs (AMD EPYC, Intel Xeon).", "searches for saddles and their ends with a learned potential, and not DFT (115 atoms): 33 s on one shared H100.", "a run of our DFT code that needed more memory (115 atoms): 527 s on 16 vCPUs (AMD EPYC).", "rev-vdW-DF2 single point on a slab in our DFT code, with a search for lower electronic states (115 atoms): 940 s on 32 vCPUs (Intel Xeon).", "rev-vdW-DF2 force constants of an adsorbate by finite differences in our DFT code, 4 runs (115 atoms): 962 to 2,472 s each on 16 vCPUs (AMD EPYC, Intel Xeon)."]}